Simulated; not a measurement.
{"formula": "BaCoO2Br", "space_group": "Cmcm", "property": "refractive index and optical absorption", "method": {"name": "r²SCAN+U by independent particles, moved to HSE06's gap, without excitons, local fields, phonons or spin–orbit coupling", "program": "dft", "known_error": "We have no test on magnets, and in our tests on 54 other crystals with direct gaps over 1.2 eV, it missed the refractive index measured below the gap by 3% on average."}, "notes": ["In a magnet one shift for all transitions is crude, and those within an ion's own shell, which colour many such crystals, are missing.", "The onsets share the error of HSE06's gap. In our tests on 44 magnetic insulators of 3d metals, HSE06 missed the measured gap, mostly an edge of absorption, by 0.7 eV on average, and was usually too wide.", "Coordinates of k are in the reciprocal axes of the conventional cell.", "The remaining notes are on the crystal's structure and ground state.", "In our tests on oxides, the gap in r²SCAN with a U missed measured ones by 0.5 eV on average, and was about as often too wide as too narrow.", "r²SCAN+U can choose the wrong magnetic order, or give one to a crystal that really has none."], "structure": {"cell": {"a": 5.84, "b": 13.941, "c": 5.414}, "sites": [["Ba", "4c", 0, 0.1199, 0.25], ["Co", "4c", 0, 0.492, 0.25], ["O", "8e", 0.2889, 0, 0], ["Br", "4c", 0, 0.7436, 0.25]], "relaxed_in": "r²SCAN+U (U = 2.3 eV on Co)", "starting_structure": "a calculated one from the Alexandria database"}, "values": {"refractive_index_at_long_wavelengths": 1.86, "electronic_permittivity": 3.47, "refractive_index_at_589_nm": 1.91, "refractive_index_at_589_nm_by_polarisation": {"along a": 1.95, "along b": 1.74, "along c": 2.03}, "birefringence_at_long_wavelengths": 0.254, "birefringence_at_589_nm": 0.295, "abbe_number": 24, "onset_of_direct_absorption_at_1_per_μm_eV": 3.68, "onset_above_band_gap_eV": 0.0, "onset_of_direct_absorption_at_10_per_μm_eV": 4.83, "direct_absorption_at_589_nm_per_μm": 0, "efficiency_of_an_ideal_solar_cell_0.5_μm_thick_by_direct_absorption_percent": 0.6}, "ground_state": {"method": "r²SCAN+U", "program": "dft", "energy_above_hull_meV_per_atom": 15, "magnetic_order": "antiferromagnetic"}, "notes_on_the_results": {"notes": ["Every transition is moved up by 1.51 eV, which makes the least direct gap 3.68 eV, as in HSE06. That is also its band gap.", "The transition across r²SCAN+U's least direct gap, at a point near k = (0.46, 0.01, 0.5), is weak: its Kane energy 2|p|²/m is 0.18 eV, as a mean over polarisations (0.55 along a, 0.00 along b and 0.00 along c). The first transition at that point whose mean Kane energy is 1 eV or more lies 1.48 eV higher.", "Some polarisation reaches 1 per μm at 3.68 eV, and at 4.48 eV all of them do, a spread of 0.80 eV. By axis, it is first reached at 3.68 eV along a, 4.48 eV along b and 4.26 eV along c.", "Up to 11 eV, the mean ε₂, smoothed by 0.1 eV, has peaks of 0.52 at 3.8 eV, 4.0 at 5.1 eV, 2.3 at 7.1 eV and 5.8 at 9.0 eV.", "The remaining notes are on the crystal's structure and ground state.", "One compound that might be among its lowest competing phases, Ba₂Co₄O₇Br (structure by analogy, space group R-3m, with 28 atoms in its primitive cell), went uncalculated, so the energy above the hull may be too low."]}, "run_times": {"this_property": ["HSE06 single point with band energies (10 atoms, 36 k-points, bands at 5 k-points, spin-polarised): 22 s on 16 vCPUs (AMD EPYC).", "r²SCAN+U single point with independent-particle optics (10 atoms, 200 k-points, 100-point k-mesh for the optics, 108 bands, k·p interpolation between the k-points, spin-polarised): 4.8 min on 4 vCPUs (Intel Xeon).", "r²SCAN+U single point with independent-particle optics (10 atoms, 200 k-points, 1 k-point for the optics, 38 empty bands, spin-polarised): 3.4 min on 4 vCPUs (Intel Xeon).", "Together these used 39 vCPU-minutes."]}}